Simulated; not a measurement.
{"formula": "PbUO2(SeO3)2", "space_group": "Pmc2_1", "property": "point defect", "of": {"defect": "V on U's site"}, "method": {"name": "HSE06 supercell at one k-point, with the atoms held where r²SCAN left them after a search in PBEsol, and corrected for its size", "program": "VASP 6.6.1, with our DFT code for the band gap and the permittivities, and pydefect 0.10.1 for the correction", "known_error": "Twelve levels of V to Ni in five semiconductors, none an oxide or halide, lay 0.2 eV too near the valence band on average and up to 0.75; it binds localised holes less deeply than our study in r²SCAN, by up to 2 eV in the widest gaps."}, "notes": ["Charges from +3 to −1 were calculated, in a supercell of 96 atoms whose images lie 11.8 Å apart. There, at one mean-value k-point, away from Γ, VASP relaxed 23 defect structures with PBEsol, and then, with r²SCAN, the best at each charge that the defect held. A relaxation stops, often at its first step in the second functional, once it is predicted to gain under 4 meV more in the first or 8 meV in the second, and that gain is counted. One that runs out of steps may have up to 50 meV left. The size correction (after Kumagai and Oba) uses a static permittivity of 8.1 to 18.6 by axis.", "This V has no valence electron left to give once the defect's charge is −1, so at +1 and +3 the further holes are on the host's atoms. Only the nearest neighbours are listed, so longer bonds may be left out.", "In such a compound of Pb, HSE06's gap may be too wide as well as too narrow, and the levels' depths err with it.", "The remaining notes are on the crystal's structure and ground state.", "Where empty 5f levels set the gap, that in r²SCAN can be far narrower than a hybrid functional's, and we haven't tested it against measurement.", "With spin–orbit coupling a gap in r²SCAN is usually too narrow, so it needn't be nearer the real one than the gap without."], "caution": "Some of these results are doubtful; see the notes after them.", "structure": {"cell": {"a": 11.955, "b": 5.922, "c": 11.464}, "sites": [["Pb", "2a", 0, 0.0082, 0], ["Pb", "2b", 0.5, 0.4377, 0.2003], ["U", "4c", 0.2481, 0.5039, 0.4454], ["Se", "2a", 0, 0.3531, 0.2516], ["Se", "2b", 0.5, 0.1043, 0.9326], ["Se", "4c", 0.2677, 0.1391, 0.669], ["O", "2a", 0, 0.0893, 0.1995], ["O", "2b", 0.5, 0.1993, 0.7948], ["O", "4c", 0.1073, 0.3318, 0.3503], ["O", "4c", 0.1529, 0.3249, 0.0313], ["O", "4c", 0.1652, 0.1975, 0.5692], ["O", "4c", 0.2197, 0.2508, 0.7951], ["O", "4c", 0.3463, 0.3406, 0.3589], ["O", "4c", 0.3518, 0.3509, 0.6135], ["O", "4c", 0.3902, 0.245, 0.9969]], "relaxed_in": "r²SCAN", "starting_structure": "a measured one from the Crystallography Open Database"}, "values": {"host_band_gap_eV": 3.55, "stable_charges": null, "transition_levels": [{"charges": "+3/+1", "above_valence_band_eV": null, "below_conduction_band_eV": null}, {"charges": "+1/-1", "above_valence_band_eV": 0.77, "below_conduction_band_eV": 2.78}]}, "ground_state": {"method": "r²SCAN", "program": "our DFT code", "energy_above_hull_meV_per_atom": 0, "magnetic_order": "none"}, "notes_on_the_results": {"notes": ["VASP then ran HSE06 on five of the defect's structures and on the perfect cell, with the atoms held. Those are the states that were stable in r²SCAN or might become so, with any other spin that lay lowest in PBEsol but that neither of the two could hold, and the hybrid hasn't tested any other charge. The valence-band top is the perfect cell's highest level, moved by r²SCAN's step from its k-point to the true top, and the gap of 3.5 eV is HSE06's by our DFT code. These values leave out spin–orbit coupling, which narrows the ground state's gap by 0.19 eV.", "As the Fermi level rises through the gap, the defect's charge seems to go from +3 to +1, then −1. (+3/+1) isn't settled: at a charge of +2, its electron might trap itself in so polar a crystal, and no distortion that would trap it was calculated. Whatever that state's energy, the charges +3 and +1 cross 0.70 eV above the valence-band top and 2.85 eV below the conduction-band bottom. The charge of +1 may not be stable at all, since the state at a charge of +2 may lie lower. (+1/−1) lies 0.77 eV above the valence-band top and 2.78 eV below the conduction-band bottom. It takes more than one electron at once, but there the charge 0 lies 0.06 eV higher, so near that a negative U isn't shown.", "Counting from the valence-band top, the study from r²SCAN's energies, in the same gap, has (+3/0) unsettled at 0.65 eV; (0/−1) at 1.17 eV. That study's energy at a charge of 0 isn't plain r²SCAN's, whose self-interaction tends to spread a carrier. The trapped hole's energy is taken from its orbital, as calculated in the same structure without that carrier.", "At a charge of −1, it has 5 O at 1.65 to 2.01 Å, where U had 2 O at 1.82 Å, and lies 0.7 Å off the site, and 2 O atoms have moved 0.9 to 1.0 Å off their sites. At a charge of +1, it has 5 O at 1.63 to 1.98 Å, where U had 2 O at 1.82 Å, and lies 0.8 Å off the site, and 4 O atoms have moved 0.8 to 1.1 Å off their sites. At a charge of +3, it has 4 O at 1.62 to 1.90 Å, where U had 2 O at 1.82 Å, and lies 0.9 Å off the site, and one O atom has moved 1.6 Å away from the defect's site.", "At a charge of +1, HSE06 leaves a force of 1.1 eV/Å, net of any in the perfect cell, on an atom, so that state might gain up to some tenths of an eV by relaxing. With self-interaction taken out, the study in r²SCAN traps a hole 1.17 eV from the valence-band top, at a charge of 0. Methods can differ by half an eV or more on such a carrier, even on one structure.", "At a charge of +3 at least one starting structure didn't settle, or rearranged the whole cell, and is left out. Where V has a partly filled d or f shell, its levels are less sure, since its structures and spins come from semilocal functionals, and a hybrid too can misplace such a shell. Much of the conduction-band bottom lies on U, whose 5f levels r²SCAN misplaces, so the defect's levels are less sure than usual.", "The remaining notes are on the crystal's structure and ground state.", "The ground state's band edges weren't searched for again with spin–orbit coupling, so its gap with that may be too wide."]}, "run_times": {"this_property": ["Our DFT code, r²SCAN single point (48 atoms, 12 k-points): 48 s on 4 vCPUs (AMD EPYC).", "Our DFT code, HSE06 single point (48 atoms, 8 k-points): 4.3 min on 32 vCPUs (AMD EPYC).", "Our DFT code, r²SCAN single point with band energies (48 atoms, 45 k-points, bands at 4 k-points): 28 s on 16 vCPUs (AMD EPYC).", "Our DFT code, r²SCAN DFPT Γ-point phonons, permittivity and Born charges with their ground state (48 atoms, 24 k-points, 96-point k-mesh for the field's response in a reduced basis): 5.6 h on 16 vCPUs (AMD EPYC).", "pydefect, finite-size charge corrections, 33 runs: 2 to 4 s each on 4 vCPUs, summing to 79 s.", "Its runs, timed or not, include those on the perfect crystal, and the semilocal search for the defect's structures."]}}